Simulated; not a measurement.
{"material": "amorphous Cu₇₄Y₂₆", "nominal_atomic_percent": {"Cu": 74.0, "Y": 26.0}, "how_its_cells_were_made": "The learned potential PET-MAD-S 1.6 cooled 6 melts of about 100 atoms (starting temperature 1500 to 1700 K) at 12 to 13 K/ps, with its pressure corrected to DFT's, to 45% of their starting temperature, and then to 300 K in a few ps. VASP, in r²SCAN at one k-point, without spin, then relaxed each glass's atoms and volume at 0 K. So fast a quench leaves more disorder than a real glass has, and the composition may really crystallise or unmix.", "cells": 6, "density": {"method": "The volume that VASP's r²SCAN gave after the learned potential's quench.", "known_error": "Against 31 measured amorphous metals it was 3% high on average, and its root-mean-square error in a change was 9%.", "g_per_cm3": 7.11}, "resistivity": {"method": "Calculated by the Kubo–Greenwood formula, in r²SCAN without spin, by our plane-wave PAW DFT code, at 500 eV on a shifted 3×3×3 mesh. The formula's delta function is broadened to a half-width of 0.1 eV at 1/e of its height. The cells' conductivities are averaged over the axes and then over the cells. The structure is VASP's relaxed one, with no thermal motion, so the temperature enters only by the Fermi function. Spin–orbit coupling, localisation beyond the cell, and a real sample's impurities, voids and surfaces are left out.", "known_error": "It narrowly missed our bar on 93 measured amorphous metals with under 40% of Mn, Fe and Co. It was about 10% low on average, and the root-mean-square error of the logarithm was 26% (32% among films), against 53% for one constant. By a split made afterwards, the 71 that are based on transition metals give 21% against 28%, with 83% of clearly different pairs in the right order, where our bar is 85%. All ten that measure over 300 µΩ cm came out at 0.4 to 0.7 of that. Only one of the 93 held nitrogen, and none was a boride or phosphide of an early transition metal.", "numerical_tests": "In tests on other cells, a 4×4×4 mesh moved seven resistivities by −2 to +7%. In PBEsol, 200 atoms moved three glasses' by about 1%, and raised a better conductor's by 19%. Our own sum on VASP's matrix elements agreed within 3% in three cells, in r²SCAN and PBEsol.", "cautions": ["Some of these results are doubtful; see the notes after them."], "at_300_k_microohm_cm": 115.0, "its_standard_error_over_the_cells": 1.0, "by_cell_microohm_cm": {"1": 111.0, "2": 117.0, "3": 119.0, "4": 118.0, "5": 110.0, "6": 114.0}, "at_other_broadenings_microohm_cm": {"0.05 eV": 120.0, "0.2 eV": 115.0, "0.4 eV": 122.0}, "notes_on_the_results": {"cautions": ["In cell 5, the program found no broadening at which the conductivity is level at 300 K.", "Among the checked alloys that were calculated at 100 to 200 µΩ cm, one constant did as well as this method (22%), so a small difference from another such alloy may not be real."]}}, "thermal_conductivity": {"method": "The electrons' part is from the same Kubo–Greenwood sums, in r²SCAN without spin, by our plane-wave PAW DFT code. The vibrations' part is by the harmonic theory of Allen and Feldman, in r²SCAN without spin, by our plane-wave PAW DFT code. That relaxed the atoms of cells 1 and 2 again, and found the force constants by perturbation theory, at 500 eV and Γ with the levels smeared by 0.2 eV. They were interpolated to 4×4×4 wavevectors, and the theory's delta function was given a standard deviation of 0.45 to 0.46 meV. The structure is frozen at every temperature. Anharmonicity and the long free paths of sound waves are left out.", "known_error": "It failed our check on 17 totals from laboratories, with a root-mean-square error of the logarithm of 44%, against 42% for a guess from one resistivity for all. Without one paper's three Fe–Sn films, whose values are indirect, those are 27 and 39%. By a split made afterwards, the seven non-magnetic ones, all bulk glasses of Zr or Pd, give 9 and 15%, but are too few to judge by. The electrons' part has the resistivity's error. In five non-magnetic glasses the vibrations' part was 0.4 to 0.8 of what the measured total leaves after the Wiedemann–Franz law. Only room temperature was compared.", "cautions": ["Some of these results are doubtful; see the notes after them."], "total_at_300_k_w_per_m_k": 6.81, "electrons_part_at_300_k_w_per_m_k": 6.21, "their_lorenz_number_v2_per_k2": 2.37e-08, "vibrations_part_at_300_k_w_per_m_k": 0.6, "total_by_temperature_w_per_m_k": {"100 K": 2.63, "150 K": 3.73, "200 K": 4.78, "250 K": 5.8, "300 K": 6.81, "400 K": 8.83, "500 K": 10.9, "600 K": 12.9}, "notes_on_the_results": {"cautions": ["In cell 1, some interpolated modes away from Γ are imaginary, and are left out."]}}, "thermopower": {"method": "The same Kubo–Greenwood sums, in r²SCAN without spin, by our plane-wave PAW DFT code.", "known_error": "It isn't converged in the mesh or the broadening, and halving or doubling that flipped its sign in about a third of 270 alloys. In three papers' nine glasses, eight of them based on Ca or Ga, its sign was right, and its root-mean-square error was 4 µV/K, against 6 for guessing zero. It didn't follow their changes with composition.", "at_300_k_microvolt_per_k": 0.6, "its_standard_error_over_the_cells": 2.0, "at_other_broadenings_microvolt_per_k": {"0.05 eV": 1.8, "0.2 eV": 0.9}}, "density_of_states": {"method": "Our sums over the same levels, in r²SCAN without spin, by our plane-wave PAW DFT code, each broadened by exp(−x²/s²) with s = 0.15 eV, and counting both spins.", "known_error": "It wasn't checked against measurements. A measured Sommerfeld coefficient is larger than the bare one, by the electrons' coupling to vibrations and spins.", "at_the_fermi_level_per_ev_and_atom": 0.5, "bare_sommerfeld_coefficient_mj_per_k2_and_mole_of_atoms": 1.2, "by_depth_below_the_fermi_level_per_ev_and_atom": {"0.5 eV": 0.45, "1 eV": 0.41, "1.5 eV": 0.43, "2 eV": 1.1, "2.5 eV": 3.34, "3 eV": 3.19, "3.5 eV": 3.34, "4 eV": 2.77, "4.5 eV": 1.13, "5 eV": 0.45, "5.5 eV": 0.26, "6 eV": 0.17, "6.5 eV": 0.15, "7 eV": 0.12, "7.5 eV": 0.08, "8 eV": 0.05}}, "thermodynamics": {"method": "Our harmonic sums over the modes of cells 1 and 2, in r²SCAN without spin, by our plane-wave PAW DFT code, at constant volume and with no part for electrons or spins.", "known_error": "They weren't checked against measurements. They leave out anharmonicity, expansion, the glass transition and the configurational entropy.", "heat_capacity_j_per_g_k": {"100 K": 0.255, "150 K": 0.303, "200 K": 0.324, "250 K": 0.335, "300 K": 0.341, "400 K": 0.347, "500 K": 0.35, "600 K": 0.352}, "vibrational_entropy_at_300_k_j_per_k_and_mole_of_atoms": 38.3, "zero_point_energy_mev_per_atom": 25.7}, "run_times": ["r²SCAN ground state and Kubo–Greenwood sums in our DFT code, 6 runs (100 atoms): 330 to 417 s each on 16 vCPUs (AMD EPYC).", "r²SCAN relaxation, perturbation theory and Allen–Feldman sums in our DFT code, 2 runs (100 atoms): 997 to 1,161 s each on 16 vCPUs (AMD EPYC)."]}